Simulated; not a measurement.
{"material": "Zn0.67Mg0.33O with Li on 4.17% of the cation sites and compensating vacancies on 2.08% of the O sites, stress-free", "series": ["Zn0.67Mg0.33O with 2n Li on cation sites and n anion vacancies, in a cell of 48 formula units, stress-free: the number n changes"], "method": "Plane-wave PAW DFT in our DFT code, with static nuclei, in a neutral periodic cell of 48 formula units, Zn30Mg16Li2O47. Structures were searched with the learned potential PET-MAD, which also proposed the steps, and relaxed on r²SCAN+rVV10's forces at the k-point (¼, ¼, ¼). Values in r²SCAN, PBEsol and LDA are each relaxed again in that functional, on its own lattice, and HSE06's are single points on the r²SCAN+rVV10 structures. Energies, gaps and charges are taken on four k-points that include Γ, after a search for lower electronic states, which also tries spin in the main method, and in the others if the gap is narrow. A gap is between the last filled and the first empty level there, a defect's included. The smooth cutoff is centred at 570 eV, or 510 eV in HSE06. The cell's size and c/a are free, and it keeps its hexagonal or cubic shape. The cations are in one fixed quasi-random arrangement. Coordinations are Hoppe's effective ones, with their weighted bond lengths. PET-MAD tried each compensating vacancy or guest anion on each site in turn, separately in each stress-free phase. The layered structure is the wurtzite's own cell, relaxed with each column's mean buckling held at zero, so it needn't be a minimum. Rock salt and zinc blende have a quasi-random arrangement of their own. Two cells' levels are lined up by the mean electrostatic potential at their O atoms. There is no vibrational, surface or interface energy.", "known_errors": ["The checks against measurements give mean differences, for r²SCAN+rVV10 unless another method is named. Our marks were set beforehand. A value's is in brackets, and changes between compositions or stresses have to be within 50% of their size, with 80% going the right way.", "The lattice constant a, against AlScN and GaScN films: 0.8% off on 13 values (mark 1%); the changes are 31% off; 9 of 9 go the right way. This met our marks.", "The ratio c/a, against AlScN, AlBN, GaScN and ZnMgO films: 0.9% off on 20 values (mark 1.5%); the changes are 33% off; 12 of 12 go the right way. This met our marks.", "The HSE06 gap, against AlScN, AlBN, AlYN and ZnMgO films: 12% off on 13 values (mark 10%); the changes are 39% off; 7 of 8 go the right way. This missed our marks.", "The dopant's share past which rock salt is lower than wurtzite, against where it first appears in films: 33% off on 4 values (mark 25%). This missed our marks. It's 49% against 35 to 40% in AlScN, 37% against 58% in ZnMgO, and 19% against 30% in AlCrN.", "Other dopants weren't checked, nor the effects of vacancies or strain.", "VASP's r²SCAN+rVV10 differs by 1% on 7 energies (of 339 meV per formula unit on average).", "In undoped crystals, on 33 energies (of 350 meV per formula unit on average), the differences from the RPA are 3% for r²SCAN+rVV10, 5% for r²SCAN, 9% for PBEsol, 6% for LDA and 4% for HSE06.", "A doped cell's stress-free phases are searched twice, the second time harder. So a lower form may remain.", "Another quasi-random arrangement of the dopants changed 36 energies between phases by 5% on average, and 27 meV per formula unit at most."], "energy_over_the_wurtzite_phase_meV_per_formula_unit": {"layered hexagonal (held flat)": {"r²SCAN+rVV10": 24.2, "r²SCAN": 36.1, "PBEsol": 38.6, "LDA": 31.2, "HSE06": 50.5, "methods_agree_on_the_sign": "yes"}, "rock salt": {"r²SCAN+rVV10": -14.7, "r²SCAN": 33.4, "PBEsol": 39.9, "LDA": 14.6, "HSE06": 87.4, "methods_agree_on_the_sign": "no"}, "zinc blende": {"r²SCAN+rVV10": 33.5, "r²SCAN": 33.8, "PBEsol": 29.3, "LDA": 29.3, "HSE06": 38.8, "methods_agree_on_the_sign": "yes"}}, "lowest_of_these": {"r²SCAN+rVV10": "rock salt", "r²SCAN": "wurtzite", "PBEsol": "wurtzite", "LDA": "wurtzite", "HSE06": "wurtzite"}, "changes": {"from": "ZnO with Mg on 33.3% of the cation sites, stress-free", "the layered hexagonal (held flat) phase's energy over the wurtzite phase's, in meV per formula unit": {"r²SCAN+rVV10": -18.0, "r²SCAN": -17.6, "PBEsol": -16.7, "LDA": -18.7, "HSE06": -16.9, "methods_agree_on_the_sign": "yes"}, "the rock salt phase's energy over the wurtzite phase's, in meV per formula unit": {"r²SCAN+rVV10": -30.2, "r²SCAN": -31.6, "PBEsol": -33.0, "LDA": -36.2, "HSE06": -29.2, "methods_agree_on_the_sign": "yes"}, "the zinc blende phase's energy over the wurtzite phase's, in meV per formula unit": {"r²SCAN+rVV10": 5.1, "r²SCAN": 5.0, "PBEsol": 4.7, "LDA": 5.5, "HSE06": 5.2, "methods_agree_on_the_sign": "yes"}, "the wurtzite phase's gap, in eV": {"r²SCAN+rVV10": -0.1, "r²SCAN": -0.08, "PBEsol": -0.02, "LDA": -0.04, "HSE06": -0.11, "methods_agree_on_the_sign": "too close to tell"}, "the wurtzite phase's last filled and first empty levels, in eV": {"HSE06": [-0.01, -0.11]}}, "phases": {"wurtzite": {"search": "PET-MAD relaxed 91 starts, of which 91 kept this phase, and r²SCAN+rVV10 refined 4.", "r²SCAN+rVV10": {"a_A": 3.246, "c_A": 5.147, "c_over_a": 1.585, "mean_u": 0.3861, "least_and_most_buckling_of_a_column_A": [0.19, 0.65], "volume_per_cation_site_A3": 23.48, "by_element": {"Zn": {"coordination": 3.9, "bond_A": 1.963, "bader_charge_e": 1.27}, "Mg": {"coordination": 4.0, "bond_A": 1.962, "bader_charge_e": 1.73}, "Li": {"coordination": 3.4, "bond_A": 1.933, "bader_charge_e": 0.89}, "O": {"coordination": 4.0, "bond_A": 1.963, "bader_charge_e": -1.44}}}, "r²SCAN": {"a_A": 3.255, "c_A": 5.163}, "PBEsol": {"a_A": 3.253, "c_A": 5.169}, "LDA": {"a_A": 3.212, "c_A": 5.106}, "gap_eV": {"r²SCAN+rVV10": 1.93, "r²SCAN": 1.99, "PBEsol": 1.46, "LDA": 1.55, "HSE06": 3.23}, "lowest_sites_found": [{"what": "anion vacancy", "bonded_sites": ["Li", "Zn", "Zn", "Zn"], "nearest_dopant_A": 2.0}]}, "layered hexagonal (held flat)": {"r²SCAN+rVV10": {"a_A": 3.447, "c_A": 4.309, "c_over_a": 1.25, "mean_u": 0.5, "least_and_most_buckling_of_a_column_A": [0.0, 0.0], "volume_per_cation_site_A3": 22.17, "by_element": {"Zn": {"coordination": 4.6, "bond_A": 2.032, "bader_charge_e": 1.3}, "Mg": {"coordination": 4.7, "bond_A": 2.025, "bader_charge_e": 1.74}, "Li": {"coordination": 3.5, "bond_A": 1.985, "bader_charge_e": 0.89}, "O": {"coordination": 4.7, "bond_A": 2.029, "bader_charge_e": -1.46}}}, "r²SCAN": {"a_A": 3.455, "c_A": 4.324}, "PBEsol": {"a_A": 3.453, "c_A": 4.334}, "LDA": {"a_A": 3.413, "c_A": 4.273}, "gap_eV": {"r²SCAN+rVV10": 1.69, "r²SCAN": 1.76, "PBEsol": 1.23, "LDA": 1.31, "HSE06": 2.94}, "last_filled_and_first_empty_levels'_shifts_from_the_wurtzite_phase_eV": {"HSE06": [0.35, 0.05]}}, "rock salt": {"search": "PET-MAD relaxed 91 starts, of which 91 kept this phase, and r²SCAN+rVV10 refined 15.", "r²SCAN+rVV10": {"a_A": 4.23, "volume_per_cation_site_A3": 18.92, "by_element": {"Zn": {"coordination": 5.7, "bond_A": 2.109, "bader_charge_e": 1.31}, "Mg": {"coordination": 6.0, "bond_A": 2.101, "bader_charge_e": 1.75}, "Li": {"coordination": 5.9, "bond_A": 2.167, "bader_charge_e": 0.9}, "O": {"coordination": 5.9, "bond_A": 2.109, "bader_charge_e": -1.47}}}, "r²SCAN": {"a_A": 4.242}, "PBEsol": {"a_A": 4.243}, "LDA": {"a_A": 4.19}, "gap_eV": {"r²SCAN+rVV10": 1.75, "r²SCAN": 1.8, "PBEsol": 1.27, "LDA": 1.39, "HSE06": 2.83}, "last_filled_and_first_empty_levels'_shifts_from_the_wurtzite_phase_eV": {"HSE06": [0.35, -0.06]}, "lowest_sites_found": [{"what": "anion vacancy", "bonded_sites": ["Zn", "Zn", "Zn", "Zn", "Zn", "Zn"], "nearest_dopant_A": 4.7}]}, "zinc blende": {"search": "PET-MAD relaxed 91 starts, of which 91 kept this phase, and r²SCAN+rVV10 refined 12.", "r²SCAN+rVV10": {"a_A": 4.546, "volume_per_cation_site_A3": 23.48, "by_element": {"Zn": {"coordination": 3.9, "bond_A": 1.962, "bader_charge_e": 1.26}, "Mg": {"coordination": 4.0, "bond_A": 1.959, "bader_charge_e": 1.73}, "Li": {"coordination": 3.5, "bond_A": 1.926, "bader_charge_e": 0.89}, "O": {"coordination": 4.0, "bond_A": 1.96, "bader_charge_e": -1.43}}}, "r²SCAN": {"a_A": 4.558}, "PBEsol": {"a_A": 4.558}, "LDA": {"a_A": 4.501}, "gap_eV": {"r²SCAN+rVV10": 1.75, "r²SCAN": 1.81, "PBEsol": 1.31, "LDA": 1.39, "HSE06": 3.01}, "last_filled_and_first_empty_levels'_shifts_from_the_wurtzite_phase_eV": {"HSE06": [0.06, -0.16]}, "lowest_sites_found": [{"what": "anion vacancy", "bonded_sites": ["Li", "Zn", "Zn", "Zn"], "nearest_dopant_A": 2.0}]}}, "r²SCAN+rVV10_structure_of_the_wurtzite_phase": {"cell_A": [[9.739, 0.0, 0.0], [0.0, 11.245, 0.0], [0.0, 0.0, 10.293]], "fractional_positions": {"Zn": "0.9992 0.9984 0.9999; 0.1669 0.2439 0.0033; 0.9976 0.1642 0.2499; 0.9994 0.0003 0.4982; 0.1639 0.2513 0.4988; 0.9951 0.1686 0.7494; 0.2021 0.3998 0.7703; 0.1646 0.9129 0.2511; 0.9967 0.5034 0.4334; 0.9990 0.7044 0.7617; 0.1687 0.9204 0.7510; 0.3350 0.1647 0.2542; 0.5024 0.4153 0.2546; 0.5015 0.2502 0.5018; 0.3408 0.5036 0.0070; 0.4993 0.7508 0.0021; 0.5013 0.9147 0.2496; 0.5007 0.7487 0.5003; 0.5001 0.9142 0.7518; 0.8320 0.2501 0.9964; 0.6658 0.1634 0.2504; 0.6657 0.9995 0.4992; 0.8321 0.2516 0.5040; 0.6673 0.1697 0.7496; 0.6659 0.4993 0.9974; 0.8333 0.9116 0.2494; 0.6713 0.5001 0.5047; 0.8315 0.7490 0.4954; 0.6666 0.6643 0.7513; 0.8304 0.9230 0.7490", "Mg": "0.1706 0.4126 0.2445; 0.9977 0.5015 0.0108; 0.1662 0.7499 0.0075; 0.1641 0.7508 0.4966; 0.3315 0.9998 0.0022; 0.4990 0.2512 0.0000; 0.3336 0.9989 0.4979; 0.3352 0.1624 0.7485; 0.5065 0.4193 0.7464; 0.3323 0.6684 0.2530; 0.3319 0.5000 0.4995; 0.3338 0.6672 0.7521; 0.6681 0.9999 0.9986; 0.8269 0.4119 0.2395; 0.8324 0.7500 0.0037; 0.6683 0.6664 0.2485", "Li": "0.9984 0.6749 0.2492; 0.8072 0.4035 0.7665", "O": "0.9995 0.9988 0.1917; 0.1676 0.2461 0.1935; 0.9986 0.1677 0.4426; 0.1680 0.4163 0.4384; 0.0009 0.0006 0.6918; 0.1674 0.2501 0.6934; 0.0004 0.1653 0.9413; 0.1661 0.4179 0.9506; 0.9999 0.4953 0.2038; 0.1686 0.7492 0.1948; 0.9988 0.6688 0.4477; 0.1667 0.9176 0.4441; 0.1693 0.7506 0.6904; 0.0004 0.6656 0.9419; 0.1669 0.9145 0.9423; 0.3332 0.9995 0.1935; 0.4991 0.2497 0.1916; 0.3328 0.1669 0.4468; 0.5000 0.4175 0.4473; 0.3347 0.9987 0.6896; 0.4972 0.2520 0.6950; 0.3339 0.1656 0.9396; 0.4978 0.4162 0.9375; 0.3353 0.5004 0.1971; 0.4995 0.7480 0.1937; 0.3314 0.6661 0.4451; 0.4995 0.9158 0.4423; 0.3335 0.5008 0.6921; 0.4995 0.7486 0.6932; 0.3309 0.6674 0.9426; 0.4989 0.9181 0.9438; 0.6666 0.9985 0.1897; 0.8316 0.2452 0.1894; 0.6660 0.1666 0.4425; 0.8296 0.4137 0.4329; 0.6633 0.0020 0.6923; 0.8328 0.2522 0.6932; 0.6640 0.1662 0.9421; 0.8359 0.4181 0.9483; 0.6633 0.5000 0.1901; 0.8311 0.7490 0.1907; 0.6654 0.6653 0.4402; 0.8324 0.9175 0.4428; 0.6714 0.5008 0.6936; 0.8300 0.7535 0.6910; 0.6662 0.6679 0.9435; 0.8332 0.9150 0.9403"}}, "run_times": ["one phase's search with PET-MAD, and its r²SCAN+rVV10 relaxations in our DFT code, 6 runs (95 atoms): 319 to 679 s each on 8 vCPUs (AMD EPYC 9755, Intel Xeon).", "one route's r²SCAN+rVV10 relaxations and elastic bands in our DFT code, with starts and steps from PET-MAD (95 atoms): 636 s on 8 vCPUs (AMD EPYC 9755).", "r²SCAN+rVV10 single points in our DFT code, with a search for lower electronic states and Bader charges (95 atoms): 814 s on 8 vCPUs (AMD EPYC 9755).", "the phases, bands and saddle relaxed again in r²SCAN, in our DFT code, with steps from PET-MAD (95 atoms): 425 s on 8 vCPUs (AMD EPYC 9755).", "r²SCAN single points in our DFT code, with a search for lower electronic states (95 atoms): 133 s on 8 vCPUs (AMD EPYC 9755).", "the phases, bands and saddle relaxed again in PBEsol, in our DFT code, with steps from PET-MAD (95 atoms): 508 s on 8 vCPUs (AMD EPYC 9755).", "PBEsol single points in our DFT code, with a search for lower electronic states (95 atoms): 134 s on 8 vCPUs (AMD EPYC 9755).", "the phases, bands and saddle relaxed again in LDA, in our DFT code, with steps from PET-MAD (95 atoms): 404 s on 8 vCPUs (AMD EPYC 9755).", "LDA single points in our DFT code, with a search for lower electronic states (95 atoms): 91 s on 8 vCPUs (AMD EPYC 9755).", "HSE06 single points in our DFT code, with a search for lower electronic states (95 atoms): 41 s on one H100."]}